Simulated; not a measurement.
{"formula": "YZrSi2", "space_group": "Pmc2_1", "property": "relaxed structure and formation energy", "method": {"name": "r²SCAN", "program": "dft", "known_error": "On alloys and other crystals with few anions or none in our tests, it missed measured formation enthalpies by 0.05 eV per atom and volumes by 1.5% on average. Its competing phases and elements may have used any of our builds. Put on one zero, their energies agreed within 0.13 meV per atom in nine of ten, but about one magnetic run in fifty ended in another state."}, "notes": ["A learned potential took the relaxation's first steps, and DFT finished it. No distortion of lower symmetry was looked for, except any that an order of spins or orbitals brings, so the crystal may be unstable against one.", "The hull is built from a list of measured and predicted phases of these elements, in the same method. Most of those were relaxed by a learned potential and then loosely by DFT, which in a few left the potential's cell as it was.", "In our tests the cohesive energies of 22 transition metals missed by 0.4 eV per atom on average, and a compound carries its elements' errors in proportion.", "The states at the Fermi level are averaged over about 0.1 eV.", "A label such as Si1 counts that element's sites, in the structure's order.", "The formation energy is relative to hcp Y (ferromagnetic in r²SCAN, unlike the real metal; the moments lower that metal by about 40 meV per Y atom), ω-Zr (lower in r²SCAN than its usual form) and diamond Si.", "Our list of phases has no other structure of this formula, so none was compared."], "structure": {"cell": {"a": 3.783, "b": 5.532, "c": 7.47}, "sites": [["Y", "2a", 0, 0.1285, 0], ["Zr", "2b", 0.5, 0.373, 0.3577], ["Si", "2a", 0, 0.3901, 0.6373], ["Si", "2b", 0.5, 0.1283, 0.7141]], "relaxed_in": "r²SCAN", "before_relaxation": {"source": "a calculated one from the Alexandria database", "space_group": "Pmc2_1", "cell": {"a": 3.787, "b": 5.531, "c": 7.485}, "sites": [["Y", "2a", 0, 0.1283, 0], ["Zr", "2b", 0.5, 0.373, 0.358], ["Si", "2a", 0, 0.3904, 0.6373], ["Si", "2b", 0.5, 0.1267, 0.715]]}}, "values": {"formation_energy_eV_per_atom": -0.87, "energy_above_hull_meV_per_atom": 70, "cohesive_energy_eV_per_atom": 5.66, "band_gap_eV": 0.0, "states_at_fermi_level_per_eV_per_atom": 0.41, "unenhanced_sommerfeld_coefficient_mJ_per_K2_per_mol_of_atoms": 0.96, "density_g_per_cm3": 5.02, "volume_Å3_per_atom": 19.54, "magnetic_order": "none", "dimensions_of_bonding": 3, "is_polar": true, "nearest_neighbours_Å": {"Si–Si": 2.45, "Zr–Si": 2.82, "Y–Si": 2.85}, "neighbours": {"Y": "7 Si at 2.85 to 3.07 Å and 6 Zr (2 at 3.51, 2 at 3.52 and 2 at 3.54 Å)", "Zr": "7 Si at 2.82 to 2.99 Å, 6 Y (2 at 3.51, 2 at 3.52 and 2 at 3.54 Å) and 2 Zr at 3.78 Å", "Si1": "2 Si at 2.45 Å (101° apart), 4 Zr (2 at 2.82 and 2 at 2.83 Å) and 3 Y (1 at 2.85, 1 at 3.05 and 1 at 3.07 Å)", "Si2": "2 Si at 2.45 Å (101° apart), 4 Y (2 at 2.85 and 2 at 2.86 Å) and 3 Zr (1 at 2.96, 1 at 2.97 and 1 at 2.99 Å)"}, "shortest_distances_of_other_pairs_Å": {"Y–Y": 3.78}, "lowest_mixture_of_other_formulas": [{"formula": "YSi", "space_group": "Cmcm", "share_of_atoms": 0.5, "formation_energy_eV_per_atom": -0.9, "structure_is_from": "the Materials Project"}, {"formula": "ZrSi", "space_group": "Cmcm", "share_of_atoms": 0.5, "formation_energy_eV_per_atom": -0.98, "structure_is_from": "the Materials Project"}], "energy_above_that_mixture_meV_per_atom": 70}, "notes_on_the_results": {"notes": ["No lower state came from starting with parallel or opposed spins."]}, "run_times": {"relaxation_and_ground_state": ["The learned potential PET-MAD, first guess at the structure, which DFT may not use (8 atoms): 14 s on 4 vCPUs (AMD EPYC).", "r²SCAN single point, 10 runs (8 atoms): from 12 s (210 k-points, light settings) to 33 s (210 k-points, spin-polarised, light settings) on 4 vCPUs (Intel Xeon), summing to 3.5 min.", "r²SCAN single point, 4 runs (16 atoms, spin-polarised, light settings): from 8 s to 26 s (both of those: 112 k-points) on 16 vCPUs, summing to 61 s.", "r²SCAN relaxation, 2 runs (8 atoms): 16 s (240 k-points, 6 steps) and 20 s (560 k-points, 4 steps) on 16 vCPUs (Intel Xeon).", "r²SCAN single point with band energies (8 atoms, 280 k-points, bands at 270 k-points): 11 s on 16 vCPUs (Intel Xeon).", "Together these used 44 vCPU-minutes."]}}